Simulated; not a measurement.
{"fragment": "Si3H8", "formula": "Si3H8", "covered_by": "Si*, 18 in the cell, or 16.1 a nm²", "face": "CoSi₂(111)", "about": "Part of a network of reactions for the thermal atomic layer deposition of CoSi2 on itself. The slab was cut from the crystal at rev-vdW-DF2's lattice (a = 5.349 Å), and is 10.7 Å thick, with its lowest 50% of atoms held and Si outermost. In rev-vdW-DF2 it had the lowest surface energy of 18 endings of 9 low-index faces that aren't polar, each in its smallest cell, at chemical potentials midway between those of the film's equilibria with its two neighbouring solids. In rev-vdW-DF2's tests of this slab with Cl, CO and an adatom, a finer k-mesh than the energies' moved an energy of adsorption by up to 0.02 eV (1.6%), a wider cell (where the site was the same) by 0.01 eV (1.2%), and more held layers by 0.09 eV (7.5%), where the percentages are of those energies' mean size.", "method": "Plane-wave PAW DFT in our DFT code. rev-vdW-DF2 made the structures and vibrations, from starts that learned potentials proposed, and r²SCAN+rVV10, optB88-vdW and RPBE are single points on those structures. optB88-vdW is close kin to rev-vdW-DF2, so their agreement shows little. RPBE has no dispersion, so it binds large fragments too weakly, to the slab and to each other. A star marks what is adsorbed. Energies are electronic, with no zero-point energy unless they say so. PET-MAD ran with D3 dispersion. The slab is Co36Si72, with its lowest 54 atoms held, in a cell of 1.12 nm² by 32.5 Å, with a dipole correction. Its k-mesh is 2×2 shifted for structures and 3×3 shifted for energies, which are extrapolated from a Gaussian smearing of 0.2 eV. Each energy had a search for lower electronic states. rev-vdW-DF2's also tested for a magnet, and the other methods have spin only where it found one. In a bond or a structure the slab's atoms are marked (s) and the layer's (l), and z is from the slab's highest atom under the layer alone. Atoms count as bonded within 1.22 times the sum of their covalent radii plus 0.1 Å, and hollows of different stacking aren't told apart. Wavenumbers are with the slab held still, so by the reduced mass the stretch of a bond to one of its atoms is too low, by up to about half where that atom is much the lighter. The layer is held still too, so the stretch of a heavy atom's bond to one of its light atoms can be several times too low. The layer serves as the surface. Its atoms stay near their places in the lowest arrangement found in which all touch the slab, and none of the slab's moves by over about 1.8 Å. Each energy is taken against that layer alone. Whatever the equation names is added to the whole layer. Whether such a layer would form, or last at a process's temperature, isn't tested here.", "the_layer_alone_in_rev-vdW-DF2": {"copies_by_their_bonds": {"Si to 1 Si": 9, "Si to 1 Co and 3 Si": 9}, "contacts_of_bonding_length_between_copies": {"Si–Si": 27}}, "known_errors": ["Against 9 binding energies of H, O and small molecules on Ru, Rh and Ir, derived from measurements, the mean absolute error was 0.33 eV (29% of the mean size) in rev-vdW-DF2, 0.49 (43%) in r²SCAN+rVV10, 0.33 (29%) in optB88-vdW and 0.29 (25%) in RPBE. In rev-vdW-DF2, all of them were too strong. RPBE's error is mostly that of NH₃ and two alkanes, which it binds too weakly or not at all. In rev-vdW-DF2, 7 differences between them of over 0.2 eV (0.61 on average) were 25% off, and 100% had the right sign. So rev-vdW-DF2 missed our pass mark (0.2 eV and 25%, with differences under 50% off and 85% right in sign). Trends between faces are barely tested. No measured case had a halogen, a precursor or a large ligand, or was on Mo or a compound.", "That check is of clean faces. Among spectators only two values were checked, water's binding among O on Ru and CO's barrier to burning among O on Rh (with 0.44 of a layer, against the measured 0.5), and the mean absolute error was 0.18 eV (20% of the mean size) in rev-vdW-DF2, 0.33 (37%) in r²SCAN+rVV10, 0.18 (21%) in optB88-vdW and 0.27 (30%) in RPBE. These are too few for a pass.", "A lower arrangement may exist. A fragment that is no step's reactant has seldom had such a start.", "Of 161 random states and tops on covered faces, a search twice as long from another seed found one lower by over 0.1 eV for 29 (18%), by 1.12 eV at most, and only a higher one for 25. It found one for 1 of the 2 that had none.", "In 14 random cases with no spin in the narrower cells, VASP's r²SCAN+rVV10 gave the saddles' heights over their two ends within 0.008 eV of this program's on average (1.0% of their mean size), and 0.04 eV at worst."], "search": "The learned potential PET-MAD relaxed 112 starts, and then 64 changes to the lowest. The starts brought the free molecule down onto the layer, so a lower form may lie behind a barrier. Another learned potential relaxed the lowest again, with more starts. DFT relaxed 5 of the proposed structures.", "reaction": "Si3H8(g) → Si3H8*", "its_energy_eV": {"covered": {"rev-vdW-DF2": -0.49, "r²SCAN+rVV10": -0.48, "optB88-vdW": -0.59, "RPBE": 0.28, "range": "0.87 eV, 189% of their mean size (0.11 eV without RPBE)", "signs": "differ, but only by RPBE's"}, "clean": {"rev-vdW-DF2": -0.52, "r²SCAN+rVV10": -0.5, "optB88-vdW": -0.63, "RPBE": 0.28}}, "rise_from_the_clean_face_eV": {"rev-vdW-DF2": 0.03, "r²SCAN+rVV10": 0.02, "optB88-vdW": 0.04, "RPBE": 0.0, "range": "0.04 eV, of values near zero (0.02 eV without RPBE)", "signs": "too near zero to tell"}, "in_rev-vdW-DF2": {"bonded": "no bond to the slab", "bonded_on_the_clean_face": "no bond to the slab", "bonds_to_the_slab_Å": "none, and the nearest contact is 3.11 Å", "own_bonds_Å": {"Si1–H2": 1.5, "Si1–H3": 1.5, "Si1–H4": 1.5, "Si1–Si5": 2.35, "Si5–H6": 1.5, "Si5–H7": 1.5, "Si5–Si8": 2.35, "Si8–H9": 1.5, "Si8–H10": 1.5, "Si8–H11": 1.5}, "bader_charge_e": -0.06, "bader_charges_e": {"Si1": 1.93, "Si5": 1.27, "Si8": 1.93}, "work_function_eV": {"the_layer_alone": 5.13, "with_it": 5.05}, "wavenumbers_cm-1": "26 29 39 51 66 92 96 168 171 316 372 400 414 444 537 552 660 670 828 842 886 891 901 909 914 2099 2116 2119 2122 2132 2137 2141 2143", "structure_Å": "Si1 0.00 0.00 6.07; H2 -1.24 0.80 5.82; H3 -0.12 -0.68 7.40; H4 0.10 -1.07 5.02; Si5 1.93 1.34 6.09; H6 1.94 2.30 4.94; H7 1.93 2.16 7.35; Si8 3.85 -0.02 6.08; H9 3.95 -0.70 7.41; H10 3.75 -1.07 5.02; H11 5.10 0.78 5.85"}, "run_times": ["a search for a fragment's layers with the learned potential PET-MAD (134 atoms): 4,875 s on 16 vCPUs (AMD EPYC).", "anneals by molecular dynamics, and relaxations with a learned potential, and not DFT (126 atoms): 145 s on one shared H100.", "relaxations with a learned potential, and not DFT, 2 runs (126 to 137 atoms): 2 to 23 s each on one shared H100.", "rev-vdW-DF2 relaxation of a slab in our DFT code, 7 runs (126 to 137 atoms): 55 to 358 s each on 16 vCPUs (AMD EPYC, Intel Xeon).", "rev-vdW-DF2 single point on a slab in our DFT code, with a search for lower electronic states, 4 runs (126 to 137 atoms): 41 to 630 s each on 16 vCPUs (AMD EPYC, Intel Xeon).", "a search for a fragment's poses with the learned potential PET-MAD (137 atoms): 1,101 s on 16 vCPUs (AMD EPYC).", "r²SCAN+rVV10 single point on a slab in our DFT code, with a search for lower electronic states, 2 runs (126 to 137 atoms): 258 to 689 s each on 16 vCPUs (AMD EPYC, Intel Xeon).", "optB88-vdW single point on a slab in our DFT code, with a search for lower electronic states, 2 runs (126 to 137 atoms): 83 to 124 s each on 16 vCPUs (AMD EPYC, Intel Xeon).", "RPBE single point on a slab in our DFT code, with a search for lower electronic states, 2 runs (126 to 137 atoms): 49 to 68 s each on 16 vCPUs (AMD EPYC).", "rev-vdW-DF2 force constants of an adsorbate by finite differences in our DFT code, 2 runs (137 atoms): 460 to 1,426 s each on 16 vCPUs (AMD EPYC, Intel Xeon)."]}